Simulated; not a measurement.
{"formula": "RbAgNpTe3", "space_group": "Cmcm", "property": "Mössbauer parameters", "of": {"nucleus": "237Np"}, "method": {"name": "r²SCAN+rVV10", "program": "dft", "known_error": "In our tests its isomer shifts missed 6 measured ones by 6 mm/s on average, of a range of 92."}, "notes": ["The parameters are for atoms at rest. They are calculated with harder PAW data than usual. Velocities are for the γ ray of 59.54 keV. The coupling is eQVzz, for the ground level's tabulated quadrupole moment Q of +3886 mb (Stone, IAEA, INDC(NDS)-0833, 2021).", "The isomer shift is against NpAl₂, from the density at the nucleus by a straight line that is fitted to the measured shifts of 6 sites. So few sites, of which only one is in a metal, make the known error itself unsure. The one of Np(VI) was missed by 16 mm/s when it was left out of the fit. We haven't compared this nucleus's calculated couplings with measured ones.", "Spin–orbit coupling is left out, which can move the gradients at and beside Np and Te. In our tests it moved some heavy elements' by next to nothing, and Bi's in Bi₂Se₃ by over half.", "The gradients are those of the magnetic state, whose order, uneven filling of the orbitals or slight distortion can give a site a gradient or an asymmetry that the structure's symmetry forbids.", "The remaining notes are on the crystal's structure and ground state.", "A partly filled 5f shell has several states in r²SCAN, and a calculation can end in one that is up to 0.1 eV per atom above the lowest, with another gap and another ranking of the magnetic orders.", "The ground state's moments on neptunium are the spins alone, without the orbital moments that spin–orbit coupling brings. The real moments on neptunium, and their order, may be quite different, or they may vanish.", "With moments on an open 5f shell, the gap in r²SCAN+rVV10 was typically one to two thirds of HSE06's in our tests, both without spin–orbit coupling, which may narrow them.", "r²SCAN+rVV10 can choose the wrong magnetic order, or give one to a crystal that really has none."], "caution": "The crystal's structure or ground state is in some doubt; see the notes after the results.", "structure": {"cell": {"a": 4.463, "b": 15.742, "c": 11.515}, "sites": [["Rb", "4c", 0, 0.2488, 0.25], ["Ag", "4c", 0, 0.5391, 0.25], ["Np", "4a", 0, 0, 0], ["Te", "4c", 0, 0.9319, 0.25], ["Te", "8f", 0, 0.3689, 0.5454]], "relaxed_in": "r²SCAN+rVV10", "starting_structure": "a calculated one from the Open Quantum Materials Database"}, "values": {"sites": {"Np": {"isomer_shift_mm_per_s": 8, "quadrupole_coupling_mm_per_s": null}}}, "ground_state": {"method": "r²SCAN+rVV10", "program": "dft", "energy_above_hull_meV_per_atom": 1, "magnetic_order": "antiferromagnetic"}, "notes_on_the_results": {"notes": ["At Np the calculation gives a quadrupole coupling eQVzz of +15.14 mm/s, from Vzz = +7.74 at 28° to its shortest bond (to Te) and η = 0.20, with Vzz in 10²¹ V/m².", "No quadrupole coupling is given as a value, since the f shell may be partly filled, and this calculation can't be relied on for which of its orbitals are filled.", "No hyperfine field is given, since at Np it usually comes mostly from the 5f electrons' orbital moment, which needs spin–orbit coupling.", "The remaining notes are on the crystal's structure and ground state.", "The ground state's band edges weren't searched for again with spin–orbit coupling, so its gap with that may be too wide."]}, "run_times": {"this_property": ["r²SCAN+rVV10 single point with electric field gradients (24 atoms, 60 k-points, spin-polarised, 800 eV cutoff): 6.9 min on 32 vCPUs (Intel Xeon)."]}}